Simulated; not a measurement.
{"formula": "Sn4As3", "space_group": "R-3m", "property": "relaxed structure and ground state", "method": {"name": "LDA", "program": "dft", "in_general": "The crystal is relaxed with density functional theory in a plane-wave PAW code, using LDA, the local density approximation, with spin. DFT starts from a learned potential's guess (PET-MAD or PET-OMat) where that lies near the starting structure, and from the starting structure too where the guess goes far. A few collinear magnetic orders are tried wherever a moment survives, and the relaxation keeps the starting symmetry unless such an order lowers it. All this is at 0 K, for perfectly ordered crystals, without zero-point energy, spin–orbit coupling, a Hubbard U or long-range dispersion forces.", "caveats": ["Its PAW files were made for PBE, and in tests two programs' LDA formation energies typically differed by 0.01 eV per atom, and by 0.02 in oxides."]}, "structure": {"cell": {"a": 4.051, "c": 35.523}, "sites": [["Sn", "6c", 0, 0, 0.1361], ["Sn", "6c", 0, 0, 0.2886], ["As", "3a", 0, 0, 0], ["As", "6c", 0, 0, 0.4293]], "relaxed_in": "LDA", "starting_structure": "a calculated one from the Materials Project", "before_relaxation": {"space_group": "R-3m", "cell": {"a": 4.113, "c": 36.492}, "sites": [["Sn", "6c", 0, 0, 0.1352], ["Sn", "6c", 0, 0, 0.2891], ["As", "3a", 0, 0, 0], ["As", "6c", 0, 0, 0.43]]}}, "values": {"volume_Å3_per_atom": 24.04, "density_g_per_cm3": 6.9, "formation_energy_eV_per_atom": -0.091, "band_gap_eV": 0.0, "magnetic_order": "none"}, "measured": ["Measured at an unlisted temperature: a = 4.083 Å and c = 36.002 Å (Philosophical Magazine, Serie 7 20, 913, 1935; COD 1010003). Cells that old were often given in kX units, and so may be 0.2% too short. The relaxed volume is 2.9% smaller. Only the cell is compared, since that entry's coordinates are uncertain."], "notes_on_the_results": {"notes": ["Relaxed Sn₄As₃: space group R-3m, 7 atoms in the primitive cell, 24.04 Å³ per atom, 6.90 g/cm³", "Neighbours: Sn1 has 3 As at 2.74 Å and 3 Sn at 3.19 Å. Sn2 has 6 As (3 at 2.83 and 3 at 2.96 Å) [SnAs₆ octahedron]. As1 has 6 Sn at 2.83 Å. As2 has 6 Sn (3 at 2.74 and 3 at 2.96 Å).", "Formation energy: −0.091 eV per atom, from white Sn (space group I4_1/amd; LDA puts this form 18 meV per atom lower than grey Sn) and grey As (space group R-3m).", "Magnetism: no moments survive from a start with parallel spins.", "Band gap (LDA): none, so it is a metal. The density of states at the Fermi level, averaged over about 0.1 eV, is 0.27 per eV per atom."]}, "run_times": {"this_calculation": ["The learned potential PET-MAD, first guess at the structure, which DFT may not use (7 atoms): 8 s on 4 vCPUs (AMD EPYC).", "LDA single point, 4 runs (7 atoms): from 4 s (196 k-points, light settings) to 43 s (675 k-points) on 4 vCPUs (Intel Xeon), summing to 86 s.", "LDA relaxation (7 atoms, 256 k-points, 6 steps): 42 s on 4 vCPUs (Intel Xeon).", "LDA relaxation (7 atoms, 675 k-points, 4 steps): 6 s on 16 vCPUs (AMD EPYC).", "LDA single point with band energies (7 atoms, 338 k-points, bands at 140 k-points): 18 s on 4 vCPUs (AMD EPYC).", "Together these used 12 vCPU-minutes."]}}